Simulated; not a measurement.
{"material": "amorphous Hf₅₄Al₃₅Mg₁₁ oxide", "family": "amorphous high-κ oxides", "design": {"base": "Hf", "second": "Al", "second_percent": 35, "third": "Mg", "third_percent": 11, "fourth": null, "fourth_percent": 0, "nitrogen": 0}, "nominal_atomic_percent": {"Al": 12.89, "Hf": 19.89, "Mg": 4.05, "O": 63.17}, "method": "One cell of this glass, which learned potentials quenched from the melt and DFT then relaxed. One cell's values scatter about the glass's. Springs kept the hot anions from pairing. So fast a quench leaves more disorder than a real glass has, and the composition may really crystallise or unmix. VASP then calculated the cells in r²SCAN+rVV10 at one k-point, without spin. A cell counts as relaxed if no force is over 0.15 eV/Å. A learned potential proposes how the ions follow a strain or a field, and directions in which it slides are pinned. That can leave one cell's modulus a fifth too high. The moduli are Voigt's averages, an upper bound. Neighbours are counted within 1.32 times the cation's usual distance to its three nearest anions, and their means are over the cations. The mean bond length averages each kind of bond's median. The formation energy is from the elements' crystals and molecules, whose runs had their own cutoff and k-meshes, with no correction. The electrons' responses are plain r²SCAN's. The spectrum is of independent electrons on a finer mesh, with the empty bands raised by HSE06's shift. Tauc's line is fitted where α is 30,000 to 200,000 per cm, and no gap is given where it ends well below the cells' lowest transitions. The index is at 633 nm, from ε∞ in a finite field, with that spectrum's dispersion.", "check_against_measurements": {"summary": "Against measurements on dense films and bulk glasses of oxides and oxynitrides, this method's mean error, and its root-mean-square error in a change, were: density 1% low and 5% (45 cases); Young's modulus 18% low and 21% (29 cases); index 1% high and 3% (34 cases); dielectric constant κ 3% low and 37% (76 cases); Tauc gap 13% low and 23% (31 cases, and 1 with no value). Over amorphous materials of all sorts, they were 1% high and 2% for 50 bond lengths, and 1% high and 13% for 53 coordination numbers. No formation energy or thermal conductivity was compared.", "properties": {"density": {"bar": "met", "least_change_taken_as_resolved": "12%"}, "Young's modulus": {"bar": "missed, with an error in a change of 21% (23% among films), against a bar of 11% and 64% for predicting no change", "least_change_taken_as_resolved": "26%"}, "refractive index": {"bar": "missed, with an error in a change of 4.1% among films, against a bar of 3.5% and 19% for predicting no change", "least_change_taken_as_resolved": "7%"}, "dielectric constant κ": {"bar": "missed, with an error in a change of 37% (45% among films), against a bar of 15% and 90% for predicting no change", "least_change_taken_as_resolved": "57%"}, "Tauc gap": {"bar": "missed, with an error in a change of 23%, against a bar of 9% and 39% for predicting no change", "least_change_taken_as_resolved": "26%"}, "mean bond length": {"bar": "missed, with an error in a change of 2.7% among films, against a bar of 2% and 22% for predicting no change", "least_change_taken_as_resolved": "4%"}, "mean coordination number": {"bar": "missed, with an error in a change of 13% (15% among films), against a bar of 10% and 69% for predicting no change", "least_change_taken_as_resolved": "17%"}}}, "atoms_in_the_cell": {"Al": 14, "Hf": 20, "Mg": 4, "O": 65}, "density_g_per_cm3": 7.137, "youngs_modulus_gpa": 156.15, "mean_coordination": 5.684, "mean_bond_length_angstrom": 2.022, "formation_energy_ev_per_atom": -3.516, "static_dielectric_constant": 14.772, "refractive_index": 1.938, "tauc_gap_ev": 5.783, "bulk_modulus_gpa": 120.306, "shear_modulus_gpa": 60.821, "electronic_dielectric_constant": 3.665, "hse06_gap_between_levels_at_gamma_ev": 5.605, "failures": [], "structure_from_the_learned_potential": {"cubic_cell_side_angstrom": 10.6, "positions_angstrom": {"Al": [[0.274, 0.707, 1.825], [8.883, 7.072, 4.152], [8.822, 9.675, 2.375], [5.074, 2.772, 1.984], [0.565, 8.162, 9.116], [1.539, 2.119, 9.903], [0.985, 7.068, 6.072], [9.688, 3.024, 8.264], [7.879, 6.615, 1.673], [3.183, 5.469, 5.276], [2.238, 3.425, 3.109], [5.797, 6.544, 10.518], [0.609, 9.374, 4.574], [7.791, 1.9, 2.174]], "Hf": [[2.796, 9.531, 10.538], [8.855, 5.825, 8.775], [7.288, 3.35, 10.16], [0.959, 6.518, 0.917], [10.453, 4.152, 5.434], [3.339, 0.024, 2.943], [9.014, 8.769, 6.947], [5.954, 7.353, 5.275], [10.144, 3.8, 1.502], [3.488, 4.559, 0.067], [4.37, 7.363, 2.456], [2.892, 1.927, 5.479], [6.046, 9.253, 8.512], [5.482, 4.227, 7.417], [4.041, 1.314, 8.424], [3.56, 6.936, 8.248], [7.268, 4.291, 4.487], [9.572, 1.277, 4.876], [8.659, 0.101, 9.832], [7.199, 1.522, 7.102]], "Mg": [[3.581, 9.412, 5.913], [5.933, 10.347, 0.923], [6.162, 0.069, 4.191], [0.938, 0.295, 7.744]], "O": [[10.196, 9.666, 8.744], [5.488, 0.228, 7.291], [4.731, 10.393, 9.719], [5.497, 3.518, 0.462], [5.846, 2.443, 8.601], [1.395, 5.477, 5.528], [8.88, 3.168, 4.458], [2.328, 8.588, 8.694], [3.888, 5.442, 6.875], [3.509, 3.593, 1.951], [9.657, 10.281, 0.934], [2.29, 9.531, 4.352], [4.912, 5.34, 9.177], [10.562, 7.482, 7.436], [8.151, 3.565, 1.476], [4.309, 0.675, 4.705], [7.905, 8.112, 5.305], [7.728, 0.564, 5.292], [1.398, 4.545, 0.715], [8.78, 7.975, 2.589], [2.749, 0.438, 6.929], [9.096, 5.552, 4.989], [9.576, 1.779, 2.639], [9.419, 4.004, 9.872], [10.477, 10.185, 6.016], [6.314, 7.576, 1.396], [1.867, 10.545, 1.53], [9.737, 5.836, 1.704], [1.143, 8.434, 0.233], [3.933, 2.791, 6.959], [0.553, 2.097, 0.73], [4.364, 6.369, 4.275], [3.101, 2.875, 9.603], [7.868, 10.184, 7.827], [4.576, 5.937, 1.081], [10.546, 7.77, 4.787], [5.121, 8.184, 6.888], [2.241, 0.54, 9.498], [5.224, 8.817, 4.02], [7.295, 6.078, 3.375], [7.345, 4.459, 8.352], [6.436, 2.822, 3.156], [7.868, 7.543, 8.073], [7.202, 9.477, 10.204], [2.216, 1.672, 3.406], [8.345, 1.908, 8.908], [9.975, 4.605, 7.408], [7.491, 5.875, 10.562], [6.387, 5.497, 5.934], [2.603, 7.613, 6.337], [0.8, 2.266, 5.497], [6.491, 3.033, 5.981], [0.601, 4.015, 3.278], [4.811, 1.04, 1.966], [10.243, 10.233, 3.407], [2.395, 6.976, 2.237], [2.467, 6.162, 9.748], [9.162, 2.168, 6.697], [10.245, 6.788, 9.839], [7.361, 1.389, 0.488], [0.522, 2.092, 8.509], [3.146, 3.825, 4.592], [4.072, 9.186, 1.533], [7.393, 0.062, 2.63], [4.977, 7.806, 9.499]]}}, "structure_relaxed_by_dft": {"cubic_cell_side_angstrom": 10.576, "positions_angstrom": {"Al": [[0.296, 0.698, 1.82], [8.852, 7.046, 4.151], [8.81, 9.656, 2.375], [5.045, 2.762, 1.96], [0.566, 8.15, 9.105], [1.546, 2.118, 9.872], [0.949, 7.014, 6.072], [9.678, 3.045, 8.262], [7.861, 6.602, 1.672], [3.15, 5.459, 5.266], [2.22, 3.414, 3.102], [5.776, 6.531, 10.494], [0.623, 9.337, 4.57], [7.762, 1.897, 2.174]], "Hf": [[2.821, 9.508, 10.499], [8.831, 5.84, 8.748], [7.267, 3.358, 10.133], [0.941, 6.507, 0.92], [10.392, 4.105, 5.452], [3.347, 0.013, 2.927], [9.001, 8.778, 6.923], [5.941, 7.334, 5.265], [10.107, 3.777, 1.508], [3.467, 4.549, 0.067], [4.363, 7.336, 2.459], [2.899, 1.92, 5.457], [6.052, 9.218, 8.487], [5.464, 4.222, 7.396], [4.046, 1.306, 8.4], [3.548, 6.922, 8.219], [7.236, 4.272, 4.467], [9.569, 1.271, 4.837], [8.649, 0.11, 9.816], [7.206, 1.538, 7.093]], "Mg": [[3.555, 9.367, 5.915], [5.927, 10.301, 0.92], [6.166, 0.061, 4.218], [0.95, 0.292, 7.727]], "O": [[10.182, 9.652, 8.726], [5.5, 0.228, 7.264], [4.734, 10.372, 9.695], [5.474, 3.524, 0.452], [5.851, 2.439, 8.579], [1.363, 5.43, 5.517], [8.844, 3.145, 4.405], [2.323, 8.581, 8.65], [3.852, 5.407, 6.866], [3.485, 3.582, 1.938], [9.645, 10.251, 0.935], [2.304, 9.505, 4.347], [4.908, 5.347, 9.148], [10.513, 7.456, 7.438], [8.112, 3.566, 1.487], [4.318, 0.691, 4.672], [7.882, 8.094, 5.301], [7.748, 0.538, 5.304], [1.387, 4.535, 0.716], [8.758, 7.961, 2.596], [2.753, 0.43, 6.905], [9.049, 5.522, 4.996], [9.558, 1.765, 2.619], [9.398, 4.007, 9.863], [10.466, 10.154, 6.011], [6.303, 7.562, 1.39], [1.88, 10.512, 1.508], [9.695, 5.823, 1.716], [1.166, 8.413, 0.23], [3.938, 2.778, 6.939], [0.55, 2.086, 0.719], [4.344, 6.354, 4.278], [3.109, 2.871, 9.57], [7.867, 10.182, 7.823], [4.556, 5.925, 1.073], [10.506, 7.744, 4.79], [5.086, 8.16, 6.88], [2.246, 0.541, 9.467], [5.216, 8.799, 4.014], [7.252, 6.083, 3.384], [7.341, 4.454, 8.32], [6.397, 2.807, 3.143], [7.817, 7.557, 8.052], [7.201, 9.447, 10.186], [2.201, 1.656, 3.375], [8.35, 1.918, 8.879], [9.976, 4.633, 7.424], [7.469, 5.855, 10.536], [6.349, 5.481, 5.923], [2.572, 7.561, 6.315], [0.807, 2.237, 5.465], [6.481, 3.021, 5.956], [0.587, 3.997, 3.28], [4.796, 1.033, 1.925], [10.242, 10.209, 3.401], [2.387, 6.96, 2.243], [2.44, 6.152, 9.717], [9.16, 2.254, 6.65], [10.193, 6.805, 9.846], [7.355, 1.387, 0.481], [0.531, 2.095, 8.479], [3.144, 3.816, 4.575], [4.078, 9.153, 1.529], [7.381, 0.068, 2.636], [4.948, 7.802, 9.495]]}}, "run_times": ["melt and quench on the learned potential PET-MAD-S 1.6 (with VASP's single points, to correct its pressure), 6 runs (98 to 103 atoms): 6,117 to 13,050 s each on 4 vCPUs (AMD EPYC).", "r²SCAN+rVV10 relaxation in VASP, 6 runs (98 to 103 atoms): 318 to 733 s each on 16 vCPUs (AMD EPYC).", "r²SCAN response to a field in VASP, 4 runs (98 to 103 atoms): 1,250 to 2,098 s each on 16 vCPUs (AMD EPYC).", "r²SCAN+rVV10 force constants in VASP, 4 runs (98 to 103 atoms): 511 to 719 s each on 16 vCPUs (AMD EPYC).", "r²SCAN+rVV10 elastic constants in VASP, 6 runs (98 to 103 atoms): 839 to 1,259 s each on 16 vCPUs (AMD EPYC, Intel Xeon).", "HSE06 levels in VASP, 4 runs (98 to 103 atoms): 166 to 211 s each on 16 vCPUs (AMD EPYC, Intel Xeon).", "r²SCAN optical spectrum in VASP, 4 runs (98 to 103 atoms): 651 to 1,187 s each on 16 vCPUs (AMD EPYC, Intel Xeon)."]}